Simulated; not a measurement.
{"formula": "Li8Mn2Pa2O11", "space_group": "P1", "property": "magnetic ground state among collinear orders", "method": {"name": "r²SCAN+U (U = 1.7 eV on Mn)", "program": "dft", "known_error": "On oxides and halides with a U in our tests, it told rightly whether a magnet has a net moment or is an antiferromagnet in 158 of 184, missed measured ordered moments by 0.3 μB on average, and gave an order to 10 of 11 that really have none."}, "notes": ["The moments are spins alone, and a site's is that within a sphere whose radius is about 0.4 of its atom's shortest bond.", "A label such as Mn1 counts that element's sites, in the structure's order.", "The values with spin–orbit coupling rest on a further run, with no atom moved and the spins started along c. All the others leave it out.", "Few compounds of Pa have been made, so a missing competing phase is likelier than usual.", "In our tests on oxides of divalent Mn or Ni, the gap in r²SCAN with a U was mostly too narrow, by up to 1.8 eV."], "caution": "Some of these results are doubtful; see the notes after them.", "structure": {"cell": {"a": 5.354, "b": 5.674, "c": 8.476, "alpha": 99.08, "beta": 83.05, "gamma": 88.45}, "sites": [["Li", "1a", 0, 0, 0], ["Li", "1a", 0.0863, 0.3329, 0.3273], ["Li", "1a", 0.1807, 0.3487, 0.8629], ["Li", "1a", 0.2281, 0.7713, 0.6971], ["Li", "1a", 0.3012, 0.2569, 0.52], ["Li", "1a", 0.5536, 0.6834, 0.8997], ["Li", "1a", 0.8365, -0.022, 0.3239], ["Li", "1a", 0.9091, 0.5615, 0.1003], ["Mn", "1a", 0.4855, 0.1998, 0.088], ["Mn", "1a", 0.7178, 0.5707, 0.5256], ["Pa", "1a", 0.3469, 0.7506, 0.2655], ["Pa", "1a", 0.683, 0.1222, 0.7121], ["O", "1a", 0.1527, 0.0462, 0.1969], ["O", "1a", -0.0605, 0.2387, 0.5243], ["O", "1a", 0.2843, 0.5311, 0.0456], ["O", "1a", 0.3578, 0.0177, 0.8576], ["O", "1a", 0.4599, 0.4127, 0.3352], ["O", "1a", 0.4408, 0.4424, 0.6964], ["O", "1a", 0.6757, 0.8589, 0.1194], ["O", "1a", 0.4795, -0.072, 0.5067], ["O", "1a", 0.8224, 0.2891, 0.9375], ["O", "1a", 0.9673, 0.6537, 0.3381], ["O", "1a", 0.8657, 0.7917, 0.7251]], "relaxed_in": "r²SCAN+U (U = 1.7 eV on Mn)", "starting_structure": "a calculated one from the Open Quantum Materials Database"}, "values": {"magnetic_order": "ferrimagnetic", "kind_of_order_is_decided_in_this_method": true, "net_moment_μB_per_formula_unit": 0.0, "site_moments_μB": {"Mn1": 4.21, "Mn2": -4.11, "O1": 0.03, "O2": -0.04, "O3": 0.03, "O4": 0.03, "O7": 0.04, "O8": -0.03, "O11": -0.03}, "with_spin_orbit": {"sizes_of_spin_moments_μB": {"Mn": {"from": 4.11, "to": 4.21}}}, "without_it_on_the_same_k_points": {"sizes_of_spin_moments_μB": {"Mn": {"from": 4.11, "to": 4.21}}}, "list_of_orders": [{"order": "spins opposed in all of the Mn1–Mn2 pairs at 4.30 Å, none at 5.33 Å, none at 5.47 Å and all at 5.53 Å", "energy_meV_per_magnetic_atom": -6.3}, {"order": "spins opposed in all of the Mn1–Mn2 pairs at 4.30 Å, none at 5.33 Å, all at 5.47 Å and none at 5.53 Å", "energy_meV_per_magnetic_atom": -6.3}, {"order": "the ground state's order (spins opposed in all of the Mn1–Mn2 pairs at 4.30 Å, all at 5.33 Å, all at 5.47 Å and all at 5.53 Å)", "energy_meV_per_magnetic_atom": -6.3}, {"order": "spins opposed in all of the Mn1–Mn2 pairs at 4.30 Å, none at 5.33 Å, none at 5.47 Å and none at 5.53 Å", "energy_meV_per_magnetic_atom": -6.2}, {"order": "parallel spins", "energy_meV_per_magnetic_atom": 0}]}, "ground_state": {"method": "r²SCAN+U", "program": "dft", "energy_above_hull_meV_per_atom": 36}, "notes_on_the_results": {"notes": ["By their coarse meshes of k-points, the list's energies can be several meV off.", "The crystal's relaxation moved far from the starting structure.", "Spins are opposed in all of the Mn1–Mn2 pairs at 4.30 Å and in all at 5.33 Å. The pairs that O bridges at over 140° are Mn–O–Mn at 4.30 Å (141°), all opposed.", "No state is clearly lower than this one, of those found from 21 collinear starts. The list's distances and energies, per Mn, are from rougher runs with fewer k-points, on the structure relaxed from parallel spins. With the full k-points, and relaxed only where that promised a gain, this state lies 6.3 meV per Mn below parallel spins. Relaxing this order promised next to no gain, so its structure is the one to which the parallel start relaxed. The list leaves out further states, from −6.2 up."]}}